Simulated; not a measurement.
{"formula": "SrSnBi4", "space_group": "C2/m", "property": "Mössbauer parameters", "of": {"nucleus": "119Sn"}, "method": {"name": "r²SCAN+rVV10", "program": "dft", "known_error": "In our tests its isomer shifts missed 27 measured ones by 0.12 mm/s on average, and its splittings were typically a quarter off, and too large for tin(II)."}, "notes": ["The parameters are for atoms at rest. Velocities are for the γ ray of 23.87 keV. The splitting has the sign of eQVzz, for the excited level's tabulated quadrupole moment Q of −132 mb (Stone, IAEA, INDC(NDS)-0833, 2021).", "The isomer shift is against CaSnO₃ or SnO₂, from the density at the nucleus by a straight line that is fitted to the measured shifts of 27 sites. How well it ranks similar crystals hasn't been tested.", "Spin–orbit coupling is left out, which can move the gradients at and beside Sn and Bi. In our tests it moved some heavy elements' by next to nothing, and Bi's in Bi₂Se₃ by over half."], "values": {"sites": {"Sn": {"isomer_shift_mm_per_s": 2.91, "quadrupole_splitting_mm_per_s": 0.63, "Vzz_1e21_V_per_m2": -7.57, "asymmetry": 0.06, "Vzz_axis": "at 86° to its shortest bond (to Bi)"}}}, "structure": {"cell": {"a": 16.198, "b": 8.127, "c": 6.483, "beta": 108.88}, "sites": [["Sr", "4i", 0.1994, 0, 0.2877], ["Sn", "4i", 0.4314, 0, 0.6715], ["Bi", "4g", 0, 0.2084, 0], ["Bi", "4i", 0.2945, 0, 0.8984], ["Bi", "8j", 0.1218, 0.1975, 0.6824]], "relaxed_in": "r²SCAN+rVV10", "starting_structure": "a calculated one from the Alexandria database"}, "ground_state": {"method": "r²SCAN+rVV10", "program": "dft", "energy_above_hull_meV_per_atom": 121, "magnetic_order": "none"}, "notes_on_the_results": {"notes": ["By Löwdin's projections, Sn's valence shell holds 1.71 s and 2.33 p electrons, of which the p orbital along the axis of Vzz holds 0.85 electrons, and the two across it 0.74 each on average. These counts move charge from anions to cations, so they compare only between sites with like neighbours, and to about 0.03 electron. In our tests an imbalance of under 0.2 electron followed the gradient poorly. In a few test crystals an s electron was worth about +3.6 mm/s of shift, and a p electron −0.4."]}, "run_times": {"this_property": ["r²SCAN+rVV10 single point with electric field gradients, 2 runs (12 atoms): 16 s (480 k-points) and 26 s (240 k-points) on 16 vCPUs.", "r²SCAN+rVV10 single point (12 atoms, 240 k-points): 41 s on 16 vCPUs (Intel Xeon).", "Together these used 22 vCPU-minutes."]}}